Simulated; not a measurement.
{"formula": "Ba2EuAlO5", "space_group": "P2_1", "property": "refractive index and optical absorption", "method": {"name": "r²SCAN by independent particles, moved to HSE06's gap, without excitons, local fields, phonons or spin–orbit coupling", "program": "dft", "known_error": "We have no test on magnets, and in our tests on 54 other crystals with direct gaps over 1.2 eV, it missed the refractive index measured below the gap by 3% on average."}, "notes": ["Spin–orbit coupling, which is left out, splits a partly filled f shell, and may change the gap and this spectrum markedly.", "The onsets share the error of HSE06's gap. We have no test on trivalent europium, whose empty 4f level may set the gap, and in our tests on three chalcogenides of divalent europium, whose gaps start from 4f levels, HSE06 was 1 to 1.5 eV narrower than the measured gap.", "The remaining notes are on the crystal's structure and ground state.", "r²SCAN puts Eu's filled 4f levels too high, which narrows the gap of a compound of divalent Eu or closes it, and its volume can be 5% too small. It also binds trivalent Eu too weakly, by about 0.6 eV for each Eu atom beyond its usual error, in our test against measurement.", "Beside the open 4f shell of trivalent Ce, Eu or Yb, the gap in r²SCAN usually opens at the 4f levels, and was 4 to 8 times too narrow in our tests on five oxides.", "r²SCAN can choose the wrong magnetic order, or give one to a crystal that really has none."], "caution": "Some of these results are doubtful; see the notes after them.", "structure": {"cell": {"a": 7.279, "b": 6.063, "c": 7.483, "beta": 117.06}, "sites": [["Ba", "2a", 0.1267, 0.0003, 0.3912], ["Ba", "2a", 0.3239, 0.5, 0.1365], ["Eu", "2a", 0.3984, 0.5007, 0.6529], ["Al", "2a", 0.1655, 0.9962, 0.8409], ["O", "2a", 0.0982, 0.5064, 0.3358], ["O", "2a", 0.2269, 0.0083, 0.0968], ["O", "2a", 0.2582, 0.7466, 0.7884], ["O", "2a", 0.2804, 0.2215, 0.7783], ["O", "2a", 0.4949, 0.7638, 0.5055]], "relaxed_in": "r²SCAN", "starting_structure": "a guess, made by putting other elements into another crystal's structure, and relaxing or resizing it with learned potentials"}, "values": {"refractive_index_at_long_wavelengths": 1.83, "electronic_permittivity": 3.35, "refractive_index_at_589_nm": 1.87, "refractive_index_at_589_nm_by_polarisation": {"at 52° from a": 1.77, "at 25° from c": 1.9, "along b": 1.93}, "birefringence_at_long_wavelengths": 0.126, "birefringence_at_589_nm": 0.165, "abbe_number": 26, "onset_of_direct_absorption_at_1_per_μm_eV": 3.58, "onset_above_band_gap_eV": 0.01, "onset_of_direct_absorption_at_10_per_μm_eV": 3.6, "direct_absorption_at_589_nm_per_μm": 0, "efficiency_of_an_ideal_solar_cell_0.5_μm_thick_by_direct_absorption_percent": 0.9}, "ground_state": {"method": "r²SCAN", "program": "dft", "energy_above_hull_meV_per_atom": 0, "magnetic_order": "ferromagnetic", "kind_of_order_is_decided_in_this_method": false}, "notes_on_the_results": {"notes": ["Every transition is moved up by 3.29 eV, which makes the least direct gap 3.58 eV, as in HSE06. That is also its band gap, to within 0.02 eV.", "The transition across r²SCAN's least direct gap, at Γ, is weak: its Kane energy 2|p|²/m is 0.03 eV, as a mean over polarisations. No transition at that point up to 3.0 eV higher has a mean Kane energy of 1 eV. But absorption is strong just above that gap, so the transition across the least direct gap doesn't describe the edge.", "Some polarisation reaches 1 per μm at 3.58 eV, and at 4.05 eV all of them do, a spread of 0.47 eV. The first polarisation lies along b and the last at 56° from a, 90° apart.", "Up to 11 eV, the mean ε₂, smoothed by 0.1 eV, has peaks of 1.6 at 3.7 eV, 1.7 at 4.1 eV and 0.66 at 6.1 eV.", "The shift exceeds the gap that it corrects, so the strength of the absorption near the edge is uncertain. Where that absorption is strong, the index is uncertain too, even at long wavelengths. In a magnet one shift for all transitions is crude, and those within an ion's own shell, which colour many such crystals, are missing. r²SCAN misplaces the f levels of Eu, so the transitions from or to them are unreliable.", "The remaining notes are on the crystal's structure and ground state.", "Its Eu has a moment of about 6 μB, which marks it as trivalent, or nearly so. The real trivalent ion has no moment in its ground state, since its orbital moment, which is left out here, cancels its spin. r²SCAN also puts its one empty majority-spin 4f level at or just above the Fermi level, which closes any real gap or makes it far too narrow.", "The magnetic order is undecided, since the lowest states are too close to rank with confidence."]}, "run_times": {"this_property": ["HSE06 single point with band energies (18 atoms, 30 k-points, bands at 6 k-points, spin-polarised): 1.8 min on 16 vCPUs (Intel Xeon).", "r²SCAN single point with independent-particle optics (18 atoms, 192 k-points, 181 bands, k·p interpolation between the k-points, spin-polarised): 3.4 min on 16 vCPUs (Intel Xeon).", "r²SCAN single point with independent-particle optics (18 atoms, 192 k-points, 1 k-point for the optics, 66 empty bands, spin-polarised): 6.9 min on 16 vCPUs (Intel Xeon).", "Together these used 3.2 vCPU-hours."]}}